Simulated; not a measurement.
{"formula": "ZnCr2Se4", "space_group": "Fd-3m", "property": "the band gap in LAK, TASK, mTASK or HLE17, semilocal stand-ins for a hybrid", "method": {"name": "a meta-GGA made for gaps, starting from the crystal as relaxed in r²SCAN", "program": "VASP 6.6.1", "settings": {"functional": "TASK"}, "run_in": "TASK", "in_general": "Each meta-GGA is self-consistent on the ground state's structure and magnetic order, without spin–orbit coupling. Against measured gaps, our mean signed errors for s–p semiconductors and for insulators over 4.5 eV were: TASK +0.1 and −0.5 eV, mTASK +0.4 and +0.5, LAK −0.2 and −2.4, HLE17 −0.3 and −1.7, and r²SCAN −0.6 and −2.5. All were low for oxides with empty d shells, and TASK averaged −0.7 in oxides and fluorides. VASP gives the levels, and our own scripts find the band edges. Any check in GPAW calls Libxc through a wrapper of our own for LAK and HLE17, and makes some of its PAW files afresh."}, "values": {"band_gap_in_TASK_in_eV": 0.64, "excess_of_the_least_direct_gap_over_the_band_gap_in_TASK_in_eV": 0.29}, "structure": {"origin_choice": 2, "cell": {"a": 10.536}, "sites": [["Zn", "8a", 0.125, 0.125, 0.125], ["Cr", "16d", 0.5, 0.5, 0.5], ["Se", "32e", 0.2594, 0.2594, 0.2594]], "relaxed_in": "r²SCAN", "starting_structure": "a calculated one from the Materials Project"}, "notes_on_the_results": {"notes": ["Band gap in TASK, by VASP, on the structure and in the magnetic order that r²SCAN gave: 0.64 eV, indirect, from Γ to a point near k = (0.86, 0, 0). Both edges belong to the majority spin. The least direct gap within one spin is 0.93 eV, at a point near k = (0.71, 0, 0). Here k is in the reciprocal axes of the conventional cell.", "Band gap in r²SCAN itself, by our DFT code in the ground state: 0.68 eV, from the top of the valence bands at Γ in the majority spin to the bottom of the conduction bands at Γ in the other.", "Moments within atomic spheres in TASK: Cr 3.18 μB (r²SCAN has 2.92), Se 0.19 μB (r²SCAN has 0.09)."]}, "run_times": {"this_calculation": ["VASP, TASK ground state and band-edge search, including its r²SCAN start (14 atoms, 4×4×4 k-mesh, spin-polarised): 19 min on 16 vCPUs (AMD EPYC)."]}}